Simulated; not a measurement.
{"formula": "Ti8Al4CN3", "space_group": "P-3m1", "property": "surface energy and work function", "of": {"face": "(1 0 -1 1)", "terminations": ["Ti, with Al at 0.22 Å, Ti at 0.87 Å, C at 0.97 Å, Ti at 1.29 Å, Al at 1.51 Å, N at 1.62 Å and Ti at 1.94 Å beneath it as cut", "Al, with Ti at 0.65 Å, Ti at 1.07 Å, Al at 1.29 Å, N at 1.40 Å and Ti at 1.93 Å beneath it as cut"]}, "method": {"name": "r²SCAN on a slab", "program": "dft", "known_error": "In our r²SCAN tests, work functions were 0.2 eV too low on average and up to 0.7 (37 faces of 16 crystals), and five elements' mean surface energies within 21% of measurement; compounds' are untested."}, "notes": ["The surface stress is rough: in our test on one face of a metal, it went from 0.8 to 1.9 N/m with the mesh and the thickness.", "The cut isn't flat, but goes round some atoms.", "The cut breaks 29.2 Ti–Ti (2.89 to 3.00 Å), 11.0 Ti–Al (2.82 to 2.87 Å), 9.7 Al–Al (3.00 Å), 7.3 Ti–N (2.08 Å) and 2.4 Ti–C (2.09 Å) bonds per nm², for the two new faces together.", "The slab's two sides differ, so its energy and stress are their means, and any pair of numbers is in the order of the terminations.", "The slab is bare and stoichiometric. A learned potential (PET-OMat) chose its cut and starting positions, from which r²SCAN relaxed it, with its middle held. A reconstruction may have been missed, and no other thickness was tried."], "structure": {"cell": {"a": 2.997, "c": 27.257}, "sites": [["Ti", "2d", "1/3", "2/3", 0.0428], ["Ti", "2d", "1/3", "2/3", 0.2089], ["Ti", "2d", "1/3", "2/3", 0.5425], ["Ti", "2d", "1/3", "2/3", 0.7062], ["Al", "2d", "1/3", "2/3", 0.3758], ["Al", "2d", "1/3", "2/3", 0.8734], ["C", "1a", 0, 0, 0], ["N", "1b", 0, 0, 0.5], ["N", "2c", 0, 0, 0.2512]], "relaxed_in": "r²SCAN", "starting_structure": "a calculated one from the Materials Project", "slab": {"atoms": 64, "thickness_A": 10.3, "surface_cell": {"a": 3.0, "b": 27.42, "gamma": 86.9}}}, "values": {"mean_surface_energy_J_per_m2": 2.02, "work_function_eV": [3.61, 4.0], "mean_tensile_surface_stress_averaged_over_directions_N_per_m": 1.7, "outer_atoms_move_out_from_slab_middle_A": [{"Ti": -0.17}, {"Al": -0.23}]}, "ground_state": {"method": "r²SCAN", "program": "dft", "energy_above_hull_meV_per_atom": 3, "magnetic_order": "none"}, "run_times": {"this_property": ["The learned potential PET-OMat, first guess at the structure, which DFT may not use (16 atoms): 7 s on 4 vCPUs (Intel Xeon).", "The learned potential PET-OMat, screening and relaxations of candidate slabs, 3 runs (at most 112 atoms): from 67 s (1 face) to 4.6 min (16 faces) on 16 vCPUs (AMD EPYC), summing to 6.9 min.", "r²SCAN relaxation in a fixed cell, 3 runs (cell with vacuum): from 15 s (16 atoms, 169 k-points, 4 steps) to 2.0 min (64 atoms, 26 k-points, 5 steps) on 16 vCPUs, summing to 3.7 min.", "r²SCAN single point, 6 runs: from 13 s (16 atoms, 1,083 k-points) to 3.3 min (64 atoms, 38 k-points, cell with vacuum) on 16 vCPUs (Intel Xeon), summing to 9.6 min.", "Together these used 5.4 vCPU-hours.", "These runs were for 3 cuts of its faces together."]}}